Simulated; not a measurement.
{"formula": "Sr3Br5Cl", "space_group": "P2/m", "property": "spin–orbit splittings at the band edges", "method": {"name": "r²SCAN with spin–orbit coupling", "program": "dft", "known_error": "In our tests on 11 semiconductors with no atom heavier than tellurium, r²SCAN's split-off energies were typically 5% under the measured ones (in Carrier and Wei, arXiv:cond-mat/0403409), while its gaps are usually too narrow, and its spin splittings have had only one test against measurement (Sakano et al., arXiv:1205.3005)."}, "notes": ["The bands, and so the gap, were made self-consistent with spin–orbit coupling, with no atom moved.", "The crystal has an inversion, which with time reversal keeps every level twofold, so no band's spins are split.", "The remaining notes are on the crystal's structure and ground state.", "The gap of a halide in r²SCAN+rVV10 is typically 25 to 35% too narrow, by our tests."], "caution": "The crystal's structure or ground state is in some doubt; see the notes after the results.", "values": {"r²SCAN_gap_without_the_coupling_eV": 5.12, "r²SCAN_gap_with_the_coupling_eV": 5.06, "valence_top_at": "Γ", "conduction_bottom_at": "Γ", "valence_spin_splitting_meV": 0, "valence_spin_splitting_coefficient_α_eV_Å": 0, "conduction_spin_splitting_meV": 0, "conduction_spin_splitting_coefficient_α_eV_Å": 0}, "structure": {"cell": {"a": 6.809, "b": 4.602, "c": 20.986, "beta": 91.42}, "sites": [["Sr", "1a", 0, 0, 0], ["Sr", "1h", 0.5, 0.5, 0.5], ["Sr", "2m", 0.018, 0, 0.6661], ["Sr", "2n", 0.4852, 0.5, 0.8286], ["Br", "2m", 0.2516, 0, 0.8834], ["Br", "2m", 0.3025, 0, 0.235], ["Br", "2m", 0.3838, 0, 0.586], ["Br", "2n", 0.1273, 0.5, 0.4178], ["Br", "2n", 0.2436, 0.5, 0.0544], ["Cl", "2n", 0.1867, 0.5, 0.7303]], "relaxed_in": "r²SCAN+rVV10", "starting_structure": "a calculated one from the Alexandria database"}, "ground_state": {"method": "r²SCAN+rVV10", "program": "dft", "energy_above_hull_meV_per_atom": 72, "magnetic_order": "none"}, "notes_on_the_results": {"notes": ["Without the coupling, neither edge is a threefold level that lies clear of the other bands, so no split-off energy is given.", "The remaining notes are on the crystal's structure and ground state.", "The crystal's relaxation moved far from the starting structure."]}, "run_times": {"this_property": ["r²SCAN single point (18 atoms, 18 k-points): 19 s on 4 vCPUs (Intel Xeon).", "r²SCAN single point (18 atoms, 60 k-points): 11 s on 16 vCPUs (Intel Xeon).", "r²SCAN single point with band energies (18 atoms, 18 k-points, bands at 48 k-points): 17 s on 16 vCPUs (Intel Xeon).", "r²SCAN single point with band energies (18 atoms, 18 k-points, bands at 11 k-points): 30 s on 4 vCPUs (Intel Xeon).", "r²SCAN+SOC single point with band energies (18 atoms, 18 k-points, with a search for the band edges over many further k-points): 46 s on 16 vCPUs (Intel Xeon).", "Together these used 23 vCPU-minutes."]}}